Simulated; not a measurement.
{"formula": "SrCa3Cu2O6", "space_group": "Cm", "property": "effective masses", "method": {"name": "r²SCAN without spin–orbit coupling or phonons, as the bare bands' conductivity masses, averaged over each edge's carriers at 300 K", "program": "The DFT code and BoltzTraP2 26.3.1", "known_error": "We have no test on magnets, whose masses depend strongly on the functional."}, "notes": ["A carrier's mass is the harmonic mean over directions.", "The distance to the next band is the least at one k-point, among the states within 0.1 eV of the edge.", "The masses are averaged over magnetic domains.", "The moments are held in their order, which a real crystal may have lost at 300 K. Another order, even of nearly the same energy, can halve or double a heavy mass.", "Values are capped at 50 mₑ. A heavier mass is only rough, and the interpolation's noise can make it far too light.", "The remaining notes are on the crystal's structure and ground state.", "r²SCAN can choose the wrong magnetic order, or give one to a crystal that really has none."], "caution": "Some of these results are doubtful; see the notes after them.", "values": {"electron_mass_mₑ": 2.1, "electron_masses_by_direction_mₑ": {"along b": 0.88, "at 4° from a": 3.8, "at 4° from the normal to the ab plane": "over 50"}, "electron_density_of_states_mass_mₑ": 5.0, "effective_density_of_conduction_states_at_300_K_per_cm3": 2.8e+20, "distance_to_the_next_conduction_band_of_its_spin_eV": 0.12, "hole_mass_mₑ": 0.84, "hole_masses_by_direction_mₑ": {"along b": 0.29, "at 4° from a": 8.4, "at 4° from the normal to the ab plane": "over 50"}, "hole_density_of_states_mass_mₑ": 3.5, "effective_density_of_valence_states_at_300_K_per_cm3": 1.6e+20, "distance_to_the_next_valence_band_of_its_spin_eV": 0.12}, "structure": {"cell": {"a": 12.707, "b": 3.81, "c": 6.638, "beta": 105.09}, "sites": [["Sr", "2a", 0, 0, 0], ["Ca", "2a", -0.0013, 0, 0.4995], ["Ca", "2a", 0.2966, 0, 0.1508], ["Ca", "2a", 0.2977, 0, 0.6468], ["Cu", "2a", 0.6478, 0, 0.8145], ["Cu", "2a", 0.6495, 0, 0.334], ["O", "2a", 0.1521, 0, 0.3342], ["O", "2a", 0.151, 0, 0.816], ["O", "2a", 0.4887, 0, 0.2563], ["O", "2a", 0.4881, 0, 0.7321], ["O", "2a", 0.8043, 0, 0.9033], ["O", "2a", 0.8082, 0, 0.4039]], "relaxed_in": "r²SCAN", "starting_structure": "a calculated one from the Materials Project"}, "ground_state": {"method": "r²SCAN", "program": "dft", "energy_above_hull_meV_per_atom": 11, "magnetic_order": "antiferromagnetic"}, "notes_on_the_results": {"notes": ["Electrons: 0.88 mₑ along b, 3.83 at 4° from a and 80 at 4° from the normal to the ab plane, with a harmonic mean of 2.13. Their density-of-states mass, with all bands and valleys, is 4.97 mₑ. At the edge's own wavevector, the next band of its spin lies 0.19 eV higher. Among the states within 0.1 eV of the edge, that vertical distance falls to about 0.12 eV.", "Holes: 0.29 mₑ along b, 8.45 at 4° from a and 120 at 4° from the normal to the ab plane, with a harmonic mean of 0.84. Their density-of-states mass, with all bands and valleys, is 3.47 mₑ. At the edge's own wavevector, the next band of its spin lies 0.16 eV lower. Among the states within 0.1 eV of the edge, that vertical distance falls to about 0.12 eV.", "The gap of these bands, 1.06 eV, is well under HSE06's, 3.21, but HSE06 can overstate the gaps of such compounds, so either may be the nearer.", "The magnetic cell is twice as large as the crystal's primitive cell. That folds the bands, so the next band can be the same one, brought from another wavevector.", "The remaining notes are on the crystal's structure and ground state.", "Without a U, the gap in r²SCAN of a compound with moments on an open d shell can be several times too narrow."]}, "run_times": {"this_property": ["r²SCAN single point with band energies, 6 runs (24 atoms, 140 k-points, spin-polarised): from 42 s (bands at 1 k-point) to 2.4 min (bands at 320 k-points) on 16 vCPUs (AMD EPYC), summing to 11 min.", "BoltzTraP2, band interpolation and Boltzmann transport (24 atoms, 8 bands, 639 irreducible k-points): 10 s on 4 vCPUs (AMD EPYC).", "Together these used 3.0 vCPU-hours."]}}